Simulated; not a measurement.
{"formula": "KLuW2O8", "space_group": "C2/c", "property": "sound speeds, the Debye temperature, and rough estimates of the thermal conductivity", "method": {"name": "Christoffel's equation for sound, starting from the crystal as relaxed in r²SCAN+D4", "program": "dft", "run_in": "r²SCAN+D4", "by_quantity": ["Debye temperature, longitudinal speed of sound, transverse speed of sound: r²SCAN+D4, from the elastic constants"], "in_general": "The elastic constants, from strained cells in the ground state's own method, give the speeds and the Debye temperature. Cahill's model gives the conductivity of a glass, and Slack's formula a rough one for the crystal, with no scattering calculated and the anharmonicity guessed from Poisson's ratio. In our test on 51 measured crystals, with r²SCAN's elastic constants, Slack's was typically off by a factor of 2.6, either way. The ground state's own program gives the stresses. Our own scripts fit the elastic constants to them, and apply the published formulas."}, "values": {"longitudinal_sound_speed_of_a_polycrystal_in_km/s": 4.62, "shear_sound_speed_of_a_polycrystal_in_km/s": 2.33, "Debye_mean_of_the_sound_speeds_in_km/s": 2.56, "highest_sound_speed_in_any_direction_in_km/s": 5.33, "lowest_sound_speed_in_any_direction_in_km/s": 1.34, "acoustic_impedance_of_a_polycrystal_in_MRayl": 35.6, "Debye_temperature_from_the_elastic_constants_in_K": 326, "least_lattice_thermal_conductivity_at_300_K_by_Cahill's_model_in_W/(m_K)": 0.86, "lattice_thermal_conductivity_at_300_K_by_Slack's_formula_in_W/(m_K)": 1.5}, "structure": {"cell": {"a": 10.589, "b": 10.215, "c": 7.468, "beta": 130.78}, "sites": [["K", "4e", 0, 0.201, 0.25], ["Lu", "4e", 0, 0.7727, 0.25], ["W", "8f", 0.1981, 0.4996, 0.2355], ["O", "8f", 0.0224, 0.3902, 0.9678], ["O", "8f", 0.1244, 0.0841, 0.688], ["O", "8f", 0.1923, 0.4234, 0.4454], ["O", "8f", 0.2212, 0.1583, 0.1213]], "relaxed_in": "r²SCAN+D4", "starting_structure": "a measured one from the Crystallography Open Database"}, "notes_on_the_results": {"notes": ["Sound, from the elastic constants by the DFT code's r²SCAN+D4: in a polycrystal 4.62 km/s lengthwise and 2.33 in shear, from a bulk modulus of 109 GPa, a shear modulus of 41.7 GPa and a density of 7.71 g/cm³. Its acoustic impedance is 35.6 MRayl.", "The three waves' speeds in km/s are 4.29, 2.93 and 1.68 along a; 4.95, 3.08 and 1.34 along b; 4.86, 2.94 and 2.46 along c. Over all directions they range from 1.34 to 5.33.", "Debye temperature: 326 K, from a mean speed of 2.56 km/s, which is over the single crystal's directions and weights the slowest waves most.", "Cahill's model gives 0.86 W/(m K) at 300 K for the conductivity that its lattice would have as a glass, which is roughly the least that it could have.", "Slack's formula gives 1.5 W/(m K) at 300 K, for 24 atoms in the primitive cell and a Grüneisen parameter of 1.98, which is only guessed from Poisson's ratio, 0.33. No scattering of phonons was calculated.", "A scan of these strained cells with the program dftd4 found no sharp step in D4."]}, "run_times": {"this_calculation": ["r²SCAN+D4 relaxation in a fixed cell for the elastic constants, 9 runs (24 atoms, 60 k-points): from 11 s (4 steps) to 74 s (6 steps) on 16 vCPUs, summing to 4.4 min.", "dftd4, D4 dispersion coefficients under strain (24 atoms): 2 s on 4 vCPUs (AMD EPYC).", "Together these used 70 vCPU-minutes."]}}